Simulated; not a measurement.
{"formula": "Sr4Ti5Si4O22", "space_group": "C2/m", "property": "Seebeck coefficient against doping and temperature", "of": {"carriers": "electrons"}, "method": {"name": "Boltzmann equation at a constant relaxation time, on HSE06's bands with spin–orbit coupling, as our own script fitted them to its levels and r²SCAN's", "program": "The DFT code and BoltzTraP2 26.3.1", "known_error": "In our only tests with gaps over 1 eV in r²SCAN, on three oxides and TiCoSb, whose gaps reach 2.2 eV, it fell short of all 14 measured coefficients, typically by a third. Our checks add no k-points between the lines that a note describes, so a value can occasionally be off by several times what they show, above all where many bands cross near an edge, as in a supercell."}, "notes": ["Each mass is that of one parabolic band with as many electrons and the same conductivity or Seebeck coefficient.", "While one sign of carrier conducts, the coefficient depends on how the relaxation time changes with energy, and not on its length. The second set of values has scattering in proportion to the density of states, which in doped crystals missed measurements by more, nearly always falling short, and sometimes had the wrong sign.", "The highest power factor is sought among the dopings of 10¹⁷ to 10²¹ per cm³ that give the coefficient the carriers' own sign, and leave the Fermi level within 0.5 eV of the gap.", "Doping only moves the Fermi level in the static crystal's bands, which is crude at 10²¹ per cm³. Phonon drag and polarons are left out, and whether the crystal can be so doped or so heated isn't calculated.", "The remaining notes are on the crystal's structure and ground state.", "The gap in r²SCAN is typically 20 to 30% too narrow, by our tests."], "caution": "Some of these results are doubtful; see the notes after them.", "values": {"net_doping_per_cm3": [1e+18, 1e+19, 1e+20, 1e+21], "seebeck_coefficient_microvolt_per_K": {"300 K": [-522, -323, -129, -15], "600 K": [-581, -383, -186, -32], "900 K": [-616, -418, -220, -50]}, "seebeck_coefficient_with_scattering_by_density_of_states_microvolt_per_K": {"300 K": [-518, -319, -124, -1], "600 K": [-573, -374, -176, -8], "900 K": [-603, -404, -205, -20]}, "seebeck_coefficient_by_axis_microvolt_per_K": {"best conducting": {"300 K": [-520, -322, -127, -22], "600 K": [-578, -379, -181, -47], "900 K": [-609, -410, -211, -71]}, "second": {"300 K": [-523, -325, -131, -7], "600 K": [-585, -387, -190, -13], "900 K": [-624, -426, -229, -23]}, "third": {"300 K": [null, null, null, null], "600 K": [null, null, null, null], "900 K": [null, null, null, null]}}, "conductivity_over_relaxation_time_1e18_per_ohm_m_s": {"300 K": [0.031, 0.31, 3.0, 22], "600 K": [0.03, 0.29, 2.9, 21], "900 K": [0.028, 0.28, 2.7, 20]}, "conductivity_over_relaxation_time_by_axis_1e18_per_ohm_m_s": {"best conducting": {"300 K": [0.051, 0.51, 4.9, 35], "600 K": [0.047, 0.47, 4.6, 35], "900 K": [0.044, 0.44, 4.2, 35]}, "second": {"300 K": [0.043, 0.42, 4.2, 29], "600 K": [0.041, 0.41, 4.1, 28], "900 K": [0.04, 0.4, 3.9, 26]}, "third": {"300 K": [null, null, null, null], "600 K": [null, null, null, null], "900 K": [null, null, null, null]}}, "fermi_level_above_the_conduction_band_bottom_eV": {"300 K": [-0.11, -0.04, 0.04, 0.37], "600 K": [-0.25, -0.13, 0.01, 0.36], "900 K": [-0.41, -0.23, -0.03, 0.34]}, "conductivity_mass_in_electron_masses": {"300 K": [0.91, 0.91, 0.93, 1.3], "600 K": [0.95, 0.96, 0.98, 1.3], "900 K": [1.0, 1.0, 1.0, 1.4]}, "seebeck_mass_in_electron_masses": {"300 K": [1.2, 1.2, 1.1, 0.5], "600 K": [0.99, 0.98, 0.91, 0.53], "900 K": [0.86, 0.86, 0.82, 0.57]}, "highest_power_factor_over_relaxation_time_1e10_W_per_m_K2_s": {"300 K": 5.3, "600 K": 10, "900 K": 14}, "doping_at_that_power_factor_per_cm3": {"300 K": 6e+19, "600 K": 1e+20, "900 K": 2e+20}, "seebeck_coefficient_at_that_power_factor_microvolt_per_K": {"300 K": -169, "600 K": -173, "900 K": -175}, "gap_of_these_bands_eV": 3.58}, "structure": {"cell": {"a": 13.962, "b": 5.631, "c": 11.887, "beta": 114.35}, "sites": [["Sr", "4i", 0.265, 0, 0.233], ["Sr", "4i", 0.4538, 0, 0.7604], ["Ti", "2a", 0, 0, 0], ["Ti", "4h", 0, 0.2574, 0.5], ["Ti", "4i", 0.2265, 0, 0.4995], ["Si", "4i", 0.0943, 0, 0.7701], ["Si", "4i", 0.3427, 0, 0.9534], ["O", "4i", 0.0302, 0, 0.8563], ["O", "4i", 0.0951, 0, 0.5004], ["O", "4i", 0.2215, 0, 0.8449], ["O", "4i", 0.3534, 0, 0.0905], ["O", "4i", 0.4075, 0, 0.5006], ["O", "8j", 0.0635, 0.2348, 0.6819], ["O", "8j", 0.1055, 0.2604, 0.0814], ["O", "8j", 0.2083, 0.2499, 0.3819]], "relaxed_in": "r²SCAN", "starting_structure": "a measured one from the Crystallography Open Database"}, "ground_state": {"method": "r²SCAN", "program": "dft", "energy_above_hull_meV_per_atom": 0, "magnetic_order": "none"}, "notes_on_the_results": {"notes": ["The bands are r²SCAN's, corrected by a fit to HSE06's own levels at 36 k-points. Near the edges the fit misses a point that is left out of it by about 1 meV, on average.", "The bands have a gap of 3.58 eV, against a gap of 2.42 eV in r²SCAN with spin–orbit coupling.", "Within 0.3 eV of their bottom, the conduction bands have minima at the zone-boundary point k = (0, 0, 0.5) (one valley). Here k is in the reciprocal axes of the conventional cell. Valleys with a barrier of under 15 meV between them count as one. Where two bands cross, the interpolation can make the crossing look like a valley.", "The sums count the calculated bands' states within 1.2 eV of the band edges, with BoltzTraP2's limit on the Fermi function's argument (fd._FD_XMAX) set to 60. For the second set, our script finds the mean squared velocity at each energy in bins of 0.005 meV, on up to eight randomly shifted k-meshes.", "BoltzTraP2 interpolated the bands from 1,132 k-points that symmetry leaves distinct, and misses further points near the edges by about 1 meV. The crystal's lattice planes lie up to 10.8 Å apart, so each k-point near a band edge was put on a line of 16 across the zone, at right angles to those planes. As a check, the sums were repeated with lines of half as many, and with a Fourier series that is smoother from one line to the next, each time with other random shifts. That changes the given tables of Seebeck coefficients and conductivities by 1% or less, with a coefficient's size taken as at least 86 μV/K and at most 500. Any that it changes by over 5%, or doesn't give, is null, as is an axis's coefficient wherever its conductivity is. So is any mass or power factor that rests on one, or itself changes by over 10%, or whose best doping isn't settled. The values along an axis are null wherever it conducts under 2% as well as the best, since the fit's errors of a few meV can exceed the bands' own dispersion along it.", "The values without an axis are for grains of all orientations side by side. In so low a symmetry the axes are the conductivity's principal ones, which are found anew at each doping and temperature. It can conduct under 5% as well along the third as it does at best, so the coefficient there is of little use."]}, "run_times": {"this_property": ["r²SCAN+SOC single point with band energies, 7 runs (35 atoms, 24 k-points): from 30 s (bands at 6 k-points) to 61 s (bands at 35 k-points) on 16 vCPUs (AMD EPYC), summing to 5.5 min.", "Gaussian-process model of a hybrid's correction to the bands, 3 runs: 1 to 2 s each on 4 vCPUs (Intel Xeon), summing to 4 s.", "HSE06+SOC single point with band energies, 5 runs (35 atoms, 15 k-points, bands at 6 k-points, light settings): 86 s to 2.0 min each on 32 vCPUs (AMD EPYC), summing to 8.5 min.", "r²SCAN+SOC single point with band energies, 16 runs (35 atoms, 24 k-points): from 77 s (bands at 61 k-points) to 2.4 min (bands at 62 k-points) on 16 vCPUs (Intel Xeon), summing to 27 min.", "BoltzTraP2, band interpolation and Boltzmann transport, 3 runs (35 atoms, 22 bands): from 51 s (572 irreducible k-points) to 60 s (1,132 irreducible k-points) on 4 vCPUs (Intel Xeon), summing to 2.8 min.", "BoltzTraP2, band interpolation and search for valleys (35 atoms, 22 bands, 153 irreducible k-points): 5 s on 4 vCPUs (Intel Xeon).", "Together these used 13 vCPU-hours."]}}